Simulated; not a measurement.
{"formula": "K2LiGaAs2", "space_group": "Cmce", "property": "orbital make-up of the electronic states", "method": {"name": "r²SCAN, with Löwdin's projections of the states", "program": "our DFT code", "known_error": "In our tests on 61 crystals, our DFT code and VASP agreed within 0.05 eV on a centre and 1 point on a share nine times in ten, but another choice of orbitals often changes a share by 10 to 60% of itself, and typically moves a centre by 0.1 eV, or by 0.3 for an early metal's d and 0.7 for a metal's p."}, "notes": ["Our DFT code projects the states on free atoms' orbitals, made orthogonal by Löwdin's method, and our own script averages over energy, so counts and shares are approximate.", "A shell's centre is the mean energy of the middle 80% of its filled states, over all its element's atoms, and its marks are the means around their 10% and 90% points. Its count includes its share of the bonds, so a formally empty shell has one too.", "Energies are from the valence-band top, and states are counted down to −17 eV. A shell may have gaps between its marks, so its centre is a mean and needn't be a level. Weight in a distant band can pull a mark far out, and the centre too.", "The shares of the highest filled and the lowest empty state are means over any states that are degenerate with them. Those within 0.3 eV can differ, since a flatter band nearby can outweigh that state.", "The rest of the states lies in shells that aren't named, such as most elements' outer s, or in no orbital, as between the atoms. At the lowest empty state it is so large that the named shells are a poor description. Most metals' empty p shells aren't projected on, so their neighbours' counts and shares take in part of that weight.", "The remaining notes are on the crystal's structure and ground state.", "The gap in r²SCAN is typically 20 to 30% too narrow, by our tests."], "structure": {"cell": {"a": 12.453, "b": 15.299, "c": 6.23}, "sites": [["K", "8e", 0.25, 0.1731, 0.25], ["K", "8f", 0, 0.1716, 0.7184], ["Li", "8d", 0.3798, 0, 0], ["Ga", "8d", 0.1317, 0, 0], ["As", "8e", 0.25, 0.407, 0.25], ["As", "8f", 0, 0.0926, 0.2111]], "relaxed_in": "r²SCAN", "starting_structure": "a measured one from the Crystallography Open Database"}, "values": {"filled_shells": {"K 3p": {"electrons_per_atom": 6.0, "centre_eV": -14.66, "lower_mark_eV": -14.8, "upper_mark_eV": -14.5}, "Ga 4s": {"electrons_per_atom": 1.1, "centre_eV": -6.48, "lower_mark_eV": -11.1, "upper_mark_eV": -4.5}, "Ga 4p": {"electrons_per_atom": 2.0, "centre_eV": null, "lower_mark_eV": null, "upper_mark_eV": -1.4}, "As 4s": {"electrons_per_atom": 1.6, "centre_eV": -9.89, "lower_mark_eV": -11.1, "upper_mark_eV": -6.1}, "As 4p": {"electrons_per_atom": 4.3, "centre_eV": -1.67, "lower_mark_eV": -4.3, "upper_mark_eV": -0.5}}, "shares_within_0.3_eV_of_the_valence_band_top_percent": {"As 4p": 94, "Ga 4p": 2, "the rest": 4}, "shares_within_0.3_eV_of_the_conduction_band_bottom_percent": {"As 4p": 26, "Ga 4s": 23, "As 4s": 13, "Ga 4p": 2, "the rest": 36}, "shares_of_the_highest_filled_state_percent": {"As 4p": 97, "the rest": 3}, "shares_of_the_lowest_empty_state_percent": {"As 4s": 29, "As 4p": 12, "Ga 4s": 10, "Ga 4p": 2, "the rest": 47}}, "ground_state": {"method": "r²SCAN", "program": "our DFT code", "energy_above_hull_meV_per_atom": 0, "magnetic_order": "none"}, "notes_on_the_results": {"notes": ["Part of Ga 4p lies far down, among the s bands, which pull its lower mark down to −10.2 eV, and can pull its centre too, which comes out at −4.30 eV, so neither is given as a value.", "The highest energy at which K 3p holds most of the states is −14.47 eV, and the next band begins 3.05 eV above that."]}, "run_times": {"this_property": ["Our DFT code, r²SCAN single point with density of states (24 atoms, 36 k-points, 324-point k-mesh for the density of states): 60 s on 16 vCPUs (AMD EPYC)."]}}